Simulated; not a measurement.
{"material": "amorphous Bi₆₆Nb₃₄ oxide", "nominal_atomic_percent": {"Bi": 23.24, "Nb": 11.97, "O": 64.79}, "how_its_cells_were_made": "The learned potential PET-MAD-S 1.6 cooled 6 melts of about 100 atoms (starting temperature 3900 to 4400 K) at 85 to 97 K/ps, with its pressure corrected to DFT's, to 45% of their starting temperature, and then to 300 K in a few ps. VASP, in r²SCAN+rVV10 without spin, then relaxed each glass's atoms and volume at 0 K. Springs kept the hot anions from pairing. So fast a quench leaves more disorder than a real glass has, and the composition may really crystallise or unmix.", "cell": "Number 6 of 6. One cell's values scatter about the glass's.", "atoms_in_the_cell": {"Bi": 24, "Nb": 12, "O": 66}, "structure": {"method": "A learned potential's quench, last relaxed in r²SCAN+rVV10 by our DFT code.", "cubic_cell_side_angstrom": 11.967, "positions_angstrom": {"Bi": [[4.47, 3.47, 10.16], [2.21, 5.1, 7.7], [0.81, 10.45, 6.72], [1.66, 1.56, 9.45], [11.24, 10.61, 2.4], [4.57, 11.43, 9.23], [5.04, 5.24, 5.55], [6.02, 11.09, 4.9], [3.21, 9.81, 0.43], [9.42, 11.66, 5.99], [6.31, 11.25, 1.26], [8.79, 5.58, 8.87], [6.51, 7.16, 0.1], [9.6, 4.78, 5.64], [2.8, 4.09, 3.34], [1.4, 8.14, 3.45], [8.13, 1.05, 10.66], [11.41, 1.6, 0.6], [10.26, 8.51, 5.09], [1.17, 4.47, 11.56], [7.43, 9.09, 7.89], [3.66, 1.57, 6.56], [0.08, 7.93, 0.24], [4.08, 8.59, 6.82]], "Nb": [[8.84, 9.93, 11.56], [11.48, 10.82, 10.27], [2.56, 0.19, 3.46], [2.25, 8.23, 9.62], [5.52, 6.3, 8.89], [0.42, 2.57, 5.61], [5.2, 8.18, 3.24], [11.4, 5.02, 2.72], [5.84, 2.54, 2.63], [7.31, 2.74, 7.99], [8.9, 4.26, 1.18], [3.22, 1.6, 0.88]], "O": [[11.4, 3.99, 6.4], [1.07, 9.25, 1.53], [1.57, 1.15, 1.8], [2.16, 3.73, 9.67], [3.75, 11.79, 1.82], [1.89, 1.39, 4.77], [1.64, 6.47, 9.26], [2.8, 3.46, 0.51], [10.61, 10.17, 6.83], [0.14, 11.49, 8.67], [4.06, 7.65, 8.96], [11.17, 8.59, 3.05], [10.73, 9.74, 0.29], [8.14, 1.06, 8.52], [3.87, 11.51, 4.62], [6.17, 10.11, 3.03], [1.28, 10.82, 3.59], [0.36, 8.63, 5.48], [0.27, 2.63, 10.95], [0.22, 3.71, 1.43], [6.0, 7.55, 7.23], [3.67, 8.62, 2.29], [2.34, 7.84, 11.55], [3.16, 0.95, 11.12], [10.32, 5.69, 1.28], [3.29, 4.01, 5.43], [0.7, 3.71, 4.02], [3.29, 9.94, 10.02], [6.33, 0.98, 3.45], [7.93, 9.98, 6.03], [10.05, 0.24, 11.02], [5.29, 9.0, 5.01], [1.59, 2.33, 7.14], [6.57, 7.39, 2.3], [7.73, 5.38, 0.27], [11.16, 1.26, 5.48], [0.54, 11.89, 11.43], [10.0, 10.61, 4.26], [7.41, 10.97, 10.71], [5.63, 10.19, 7.8], [7.46, 3.17, 1.96], [1.63, 8.96, 7.98], [8.34, 8.2, 11.81], [5.41, 9.55, 0.33], [4.31, 4.73, 8.28], [8.47, 10.81, 1.24], [6.88, 4.94, 8.15], [5.11, 5.7, 10.59], [6.53, 2.82, 9.7], [5.32, 4.05, 3.59], [9.8, 9.92, 9.85], [9.35, 6.41, 7.04], [0.5, 9.12, 10.36], [3.66, 2.15, 2.96], [10.88, 5.98, 4.36], [7.15, 7.08, 9.58], [6.22, 2.4, 6.59], [8.98, 3.63, 7.7], [3.46, 6.52, 6.49], [3.22, 11.65, 7.6], [4.47, 6.62, 4.01], [3.92, 1.91, 8.69], [9.56, 3.06, 11.94], [0.87, 6.32, 2.32], [5.16, 2.06, 0.87], [9.82, 3.88, 2.93]]}}, "density": {"method": "The volume that VASP's r²SCAN+rVV10 gave after the learned potential's quench.", "known_error": "It was 4% from the measured density (root mean square) in 45 oxide glasses and dense films.", "g_per_cm3": 6.96}, "thermal_conductivity": {"method": "Calculated by the harmonic theory of Allen and Feldman, in r²SCAN+rVV10 without spin, by our plane-wave PAW DFT code. That relaxed the cell's atoms again at its volume, to 0.003 eV/Å, and found its force constants by perturbation theory, at 500 eV and Γ. They were interpolated to 4×4×4 wavevectors, with the long-ranged forces of the Born charges. A mode's diffusivity sums its couplings to the others by the heat flux, and we gave that sum's delta function a Gaussian's standard deviation of 0.87 meV, which is four spacings of the lower half of the modes. The modes have Bose–Einstein statistics, and the structure is frozen at every temperature. Anharmonicity, the long free paths of sound waves, any electrons' heat and a film's interfaces are left out.", "known_error": "It usually reads low, and it failed its check on films. For about 55 bulk oxide glasses at room temperature, it gave a median 0.8 of the measured value, and 0.65 to 1.1 for eight in ten. About a quarter of those were measured as diffusivities, which we multiplied by our own heat capacities. For 19 oxide and nitride films the median was 0.8 too, but that range was 0.5 to 1.6, and it predicted the changes between one laboratory's films no better than assuming none. In–Zn and In–Ga–Zn oxides read 0.45 to 0.75, and no oxide of Hf or Zr could be checked. Other temperatures are nearly unchecked, and the cold values can be much lower still, as Si₃N₄'s was at 100 K.", "at_300_k_w_per_m_k": 0.535, "along_x_y_and_z_at_300_k_w_per_m_k": [0.55, 0.522, 0.535], "by_temperature_w_per_m_k": {"100 K": 0.279, "150 K": 0.376, "200 K": 0.448, "250 K": 0.499, "300 K": 0.535, "400 K": 0.581, "500 K": 0.606, "600 K": 0.622}}, "dielectric_response": {"method": "Perturbation theory in r²SCAN+rVV10 by our DFT code, on a shifted 2×2×2 mesh, with the ions' part from the harmonic modes at Γ. One soft mode can dominate that part in a cell.", "known_error": "These weren't themselves checked against measurements. In 356 oxide cells both constants were a median 2% above those of a method in VASP, whose static constant erred by about 25% against measured oxides. That one was 1.6 to 1.8 times too high for five of nine films with much La or Zr, and only 0.4 to 0.6 of the four highest measured constants, those of Nb₂O₅, SrTa₂O₆, LaLuO₃ and a bismuth borate.", "electronic_dielectric_constant": 4.8, "static_dielectric_constant": 29.4, "mean_born_charges_e": {"Bi": 4.13, "Nb": 5.87, "O": -2.57}}, "run_times": ["r²SCAN+rVV10 relaxation, perturbation theory with a field and Allen–Feldman sums in our DFT code (102 atoms): 823 s on 16 vCPUs (AMD EPYC)."]}